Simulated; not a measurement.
{"formula": "CdSb", "space_group": "Pbca", "property": "relaxed structure and ground state", "method": {"name": "r²SCAN+D4", "program": "dft", "in_general": "The crystal is relaxed with density functional theory in a plane-wave PAW code, using r²SCAN+D4, with spin. That is r²SCAN, a meta-GGA functional, with the D4 correction for dispersion forces. DFT starts from a learned potential's guess (PET-MAD or PET-OMat) where that lies near the starting structure, and from the starting structure too where the guess goes far. A few collinear magnetic orders are tried wherever a moment survives, and the relaxation keeps the starting symmetry unless such an order lowers it. All this is at 0 K, for perfectly ordered crystals, without zero-point energy, spin–orbit coupling or a Hubbard U. D4 adds an attraction between pairs of atoms, whose strength goes by their elements, their numbers of neighbours and their estimated charges, and a term for triples. For many elements the pairs' strength can change abruptly with the number of neighbours, which put steps of up to 40 meV per atom in the energies of their measured crystals as we scaled the cells. Such steps turned up with Be, Na, Mg, K, Ca, Cr, Mn, Fe, Co, Ni, Rb, Sr, Tc, Ru, Pd, In, Sn, Cs, Ba, Eu, Re, Os, Tl and Pb, though seldom with some of them. Smaller ones, of up to about 7 meV per atom, also turned up with some of the other elements, most often Mo and W."}, "structure": {"cell": {"a": 6.506, "b": 8.291, "c": 8.591}, "sites": [["Cd", "8c", 0.0456, 0.1206, 0.1334], ["Sb", "8c", 0.1395, 0.5739, 0.8968]], "relaxed_in": "r²SCAN+D4", "starting_structure": "a measured one from the Crystallography Open Database", "before_relaxation": {"space_group": "Pbca", "cell": {"a": 6.471, "b": 8.253, "c": 8.526}, "sites": [["Cd", "8c", 0.044, 0.119, 0.128], ["Sb", "8c", 0.136, 0.572, 0.892]]}}, "values": {"volume_Å3_per_atom": 28.97, "density_g_per_cm3": 6.71, "formation_energy_eV_per_atom": -0.094, "band_gap_eV": 0.35, "least_direct_gap_eV": 0.59, "magnetic_order": "none"}, "measured": ["Measured at an unlisted temperature: a = 6.471 Å, b = 8.253 Å and c = 8.526 Å (Wyckoff, Crystal Structures, volume 1, 1963; COD 9008881). The relaxed volume is 1.8% larger. In the measured cell, the relaxed fractional coordinates put every atom within 0.05 Å of its measured place."], "notes_on_the_results": {"notes": ["Relaxed CdSb: space group Pbca, 16 atoms in the primitive cell, 28.97 Å³ per atom, 6.71 g/cm³", "Neighbours: Cd has 4 Sb at 2.82 to 3.11 Å and 1 Cd at 3.10 Å. Sb has 4 Cd at 2.82 to 3.11 Å and 1 Sb at 2.82 Å.", "Formation energy: −0.094 eV per atom, from hcp Cd (space group P6_3/mmc) and rhombohedral Sb (space group R-3m).", "Magnetism: no moments survive from a start with parallel spins.", "Band gap (r²SCAN+D4): 0.35 eV, indirect, from a point near k = (0.43, 0, 0) to a point near k = (0.28, 0.23, 0.13). At their nearest, the two edges' k-points lie 0.25 Å⁻¹ apart. The least direct gap is 0.59 eV, at a point near k = (0.47, 0, 0). Here k is in the reciprocal axes of the conventional cell."]}, "run_times": {"this_calculation": ["r²SCAN+D4 single point, 3 runs (16 atoms): from 31 s (96 k-points) to 51 s (24 k-points, spin-polarised) on 4 vCPUs (Intel Xeon), summing to 2.0 min.", "r²SCAN+D4 relaxation (16 atoms, 54 k-points, 5 steps): 84 s on 16 vCPUs (Intel Xeon).", "r²SCAN+D4 single point with band energies, 3 runs (16 atoms, 54 k-points): from 14 s (bands at 36 k-points) to 40 s (bands at 85 k-points) on 16 vCPUs (Intel Xeon), summing to 71 s.", "r²SCAN+D4 single point with band energies (16 atoms, 54 k-points, bands at 7 k-points): 36 s on 4 vCPUs (Intel Xeon).", "Together these used 52 vCPU-minutes."]}}